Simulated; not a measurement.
{"formula": "SrPdSnSb", "space_group": "Cmcm", "property": "Mössbauer parameters", "of": {"nucleus": "119Sn"}, "method": {"name": "r²SCAN+rVV10", "program": "dft", "known_error": "In our tests its isomer shifts missed 27 measured ones by 0.12 mm/s on average, and its splittings were typically a quarter off, and too large for tin(II)."}, "notes": ["The parameters are for atoms at rest. Velocities are for the γ ray of 23.87 keV. The splitting has the sign of eQVzz, for the excited level's tabulated quadrupole moment Q of −132 mb (Stone, IAEA, INDC(NDS)-0833, 2021).", "The isomer shift is against CaSnO₃ or SnO₂, from the density at the nucleus by a straight line that is fitted to the measured shifts of 27 sites. How well it ranks similar crystals hasn't been tested.", "Spin–orbit coupling is left out, which can move the gradients at and beside Sn and Sb. In our tests it moved some heavy elements' by next to nothing, and Bi's in Bi₂Se₃ by over half."], "structure": {"cell": {"a": 4.568, "b": 19.273, "c": 4.737}, "sites": [["Sr", "4c", 0, 0.1056, 0.25], ["Pd", "4c", 0, 0.3221, 0.25], ["Sn", "4c", 0, 0.7475, 0.25], ["Sb", "4c", 0, 0.4573, 0.25]], "relaxed_in": "r²SCAN+rVV10", "starting_structure": "a calculated one, made by putting other elements into a structure from the Materials Project or the Crystallography Open Database and relaxing it with the learned potential PET-OMat"}, "values": {"sites": {"Sn": {"isomer_shift_mm_per_s": 1.88, "quadrupole_splitting_mm_per_s": 1.18, "Vzz_1e21_V_per_m2": -14.3, "asymmetry": 0.04, "Vzz_axis": "along b"}}}, "ground_state": {"method": "r²SCAN+rVV10", "program": "dft", "energy_above_hull_meV_per_atom": 58, "magnetic_order": "none"}, "notes_on_the_results": {"notes": ["By Löwdin's projections, Sn's valence shell holds 1.38 s and 2.74 p electrons, of which the p orbital along the axis of Vzz holds 1.08 electrons, and the two across it 0.83 each on average. These counts move charge from anions to cations, so they compare only between sites with like neighbours, and to about 0.03 electron. In our tests such counts followed large changes of a gradient, but not always those of about 10%. In a few test crystals an s electron was worth about +3.6 mm/s of shift, and a p electron −0.4."]}, "run_times": {"this_property": ["r²SCAN+rVV10 single point with electric field gradients, 2 runs (8 atoms): 15 s (1,080 k-points) and 26 s (1,944 k-points) on 16 vCPUs (AMD EPYC).", "r²SCAN+rVV10 single point (8 atoms, 540 k-points): 16 s on 16 vCPUs (AMD EPYC).", "Together these used 15 vCPU-minutes."]}}